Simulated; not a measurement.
{"formula": "La2NiSnO6", "space_group": "P2_1/c", "property": "infrared spectrum", "method": {"name": "r²SCAN+U (U = 2.4 eV on Ni), from the harmonic vibrations at Γ and the Born charges, with those charges from Berry phases, and with the electronic permittivity in HSE06", "program": "dft", "known_error": "In our tests of r²SCAN on 200 measured infrared and Raman lines of 41 crystals, half of the frequencies were within 1.6% and nine in ten within 7%, soft ones worst, but no intensity was compared with a measurement; none of those tests was on a magnet."}, "notes": ["In our tests HSE06's electronic permittivity was 5% below the measured one in MnO, and 7 to 25% below PBEsol+U's in four oxides.", "By symmetry, the optical modes are 12Ag + 12Bg, seen in Raman spectra alone; and 17Au + 16Bu, seen in infrared spectra alone.", "Only a few kinds of bond are examined in naming a mode's motion, so it may also stretch others.", "The magnetic order has less symmetry than the atoms, and the modes are averaged over its domains, so any splitting that it causes is left out.", "The lines are at their harmonic, transverse frequencies. Stability away from Γ wasn't calculated. Intensities are areas, averaged over directions and for a mole of the formula as it's written. A relative one has the largest as 100, and is null where symmetry forbids the line. Brackets give the direction of the field that is absorbed. Only the main shares of the kinetic energy are given.", "The values leave out spin–orbit coupling.", "The remaining notes are on the crystal's structure and ground state.", "In our tests on oxides of divalent Mn or Ni, the gap in r²SCAN with a U was mostly too narrow, by up to 1.8 eV.", "r²SCAN+U can choose the wrong magnetic order, or give one to a crystal that really has none."], "caution": "Some of these results are doubtful; see the notes after them.", "values": {"infrared_active_lines": 33, "strongest_line_cm-1": 357, "its_intensity_km_per_mol": 1444, "total_intensity_km_per_mol": 7965, "highest_polar_longitudinal_frequency_cm-1": 642, "lines": [{"frequency_cm-1": 83, "symmetry": "Au (∥ b)", "relative_intensity": 0, "raman_active": false, "kinetic_energy": "La 81%"}, {"frequency_cm-1": 94, "symmetry": "Ag", "relative_intensity": null, "raman_active": true, "kinetic_energy": "La 93%"}, {"frequency_cm-1": 103, "symmetry": "Bg", "relative_intensity": null, "raman_active": true, "kinetic_energy": "La 97%"}, {"frequency_cm-1": 109, "symmetry": "Au (∥ b)", "relative_intensity": 2, "raman_active": false, "kinetic_energy": "La 70%, Sn 23%"}, {"frequency_cm-1": 112, "symmetry": "Bu (⊥ b)", "relative_intensity": 0, "raman_active": false, "kinetic_energy": "La 63%, Sn 30%"}, {"frequency_cm-1": 129, "symmetry": "Ag", "relative_intensity": null, "raman_active": true, "kinetic_energy": "La 72%, O 28%"}, {"frequency_cm-1": 131, "symmetry": "Ag", "relative_intensity": null, "raman_active": true, "kinetic_energy": "La 93%"}, {"frequency_cm-1": 145, "symmetry": "Bg", "relative_intensity": null, "raman_active": true, "kinetic_energy": "La 95%"}, {"frequency_cm-1": 145, "symmetry": "Au (∥ b)", "relative_intensity": 9, "raman_active": false, "kinetic_energy": "Sn 28%, Ni 27%, La 24%"}, {"frequency_cm-1": 146, "symmetry": "Bu (⊥ b)", "relative_intensity": 21, "raman_active": false, "kinetic_energy": "O 31%, La 30%, Ni 21%"}, {"frequency_cm-1": 148, "symmetry": "Bu (⊥ b)", "relative_intensity": 20, "raman_active": false, "kinetic_energy": "La 37%, Sn 28%, Ni 22%"}, {"frequency_cm-1": 154, "symmetry": "Bu (⊥ b)", "relative_intensity": 21, "raman_active": false, "kinetic_energy": "La 37%, Ni 25%, O 20%"}, {"frequency_cm-1": 157, "symmetry": "Bg", "relative_intensity": null, "raman_active": true, "kinetic_energy": "La 79%, O 21%"}, {"frequency_cm-1": 159, "symmetry": "Au (∥ b)", "relative_intensity": 15, "raman_active": false, "kinetic_energy": "La 42%, Ni 28%, Sn 17%"}, {"frequency_cm-1": 171, "symmetry": "Bg", "relative_intensity": null, "raman_active": true, "kinetic_energy": "O 88%"}, {"frequency_cm-1": 173, "symmetry": "Au (∥ b)", "relative_intensity": 0, "raman_active": false, "kinetic_energy": "Sn 59%, Ni 30%"}, {"frequency_cm-1": 196, "symmetry": "Ag", "relative_intensity": null, "raman_active": true, "kinetic_energy": "O 65%, La 35%"}, {"frequency_cm-1": 208, "symmetry": "Au (∥ b)", "relative_intensity": 3, "raman_active": false, "kinetic_energy": "Ni 60%, O 20%, Sn 19%"}, {"frequency_cm-1": 210, "symmetry": "Bg", "relative_intensity": null, "raman_active": true, "kinetic_energy": "O 99%"}, {"frequency_cm-1": 224, "symmetry": "Bu (⊥ b)", "relative_intensity": 4, "raman_active": false, "kinetic_energy": "Ni 48%, Sn 24%, O 17%"}, {"frequency_cm-1": 232, "symmetry": "Au (∥ b)", "relative_intensity": 0, "raman_active": false, "kinetic_energy": "O 56%, Ni 36%"}, {"frequency_cm-1": 239, "symmetry": "Bu (⊥ b)", "relative_intensity": 22, "raman_active": false, "kinetic_energy": "Ni 66%, O 20%"}, {"frequency_cm-1": 244, "symmetry": "Bu (⊥ b)", "relative_intensity": 21, "raman_active": false, "kinetic_energy": "Ni 59%, O 35%"}, {"frequency_cm-1": 246, "symmetry": "Au (∥ b)", "relative_intensity": 14, "raman_active": false, "kinetic_energy": "Ni 58%, O 24%"}, {"frequency_cm-1": 252, "symmetry": "Ag", "relative_intensity": null, "raman_active": true, "kinetic_energy": "O 97%"}, {"frequency_cm-1": 253, "symmetry": "Au (∥ b)", "relative_intensity": 0, "raman_active": false, "kinetic_energy": "O 55%, Sn 20%, Ni 18%"}, {"frequency_cm-1": 264, "symmetry": "Bu (⊥ b)", "relative_intensity": 19, "raman_active": false, "kinetic_energy": "O 57%, Sn 30%"}, {"frequency_cm-1": 274, "symmetry": "Au (∥ b)", "relative_intensity": 3, "raman_active": false, "kinetic_energy": "O 60%"}, {"frequency_cm-1": 275, "symmetry": "Bu (⊥ b)", "relative_intensity": 15, "raman_active": false, "kinetic_energy": "O 47%, Sn 40%"}, {"frequency_cm-1": 293, "symmetry": "Au (∥ b)", "relative_intensity": 88, "raman_active": false, "kinetic_energy": "O 65%, Sn 31%"}, {"frequency_cm-1": 294, "symmetry": "Ag", "relative_intensity": null, "raman_active": true, "kinetic_energy": "O 98%"}, {"frequency_cm-1": 305, "symmetry": "Bg", "relative_intensity": null, "raman_active": true, "kinetic_energy": "O 92%"}, {"frequency_cm-1": 319, "symmetry": "Bu (⊥ b)", "relative_intensity": 7, "raman_active": false, "kinetic_energy": "O 72%"}, {"frequency_cm-1": 330, "symmetry": "Ag", "relative_intensity": null, "raman_active": true, "kinetic_energy": "O 98%"}, {"frequency_cm-1": 341, "symmetry": "Au (∥ b)", "relative_intensity": 2, "raman_active": false, "kinetic_energy": "O 90%"}, {"frequency_cm-1": 348, "symmetry": "Bg", "relative_intensity": null, "raman_active": true, "kinetic_energy": "O 96%"}, {"frequency_cm-1": 348, "symmetry": "Bu (⊥ b)", "relative_intensity": 68, "raman_active": false, "kinetic_energy": "O 84%"}, {"frequency_cm-1": 357, "symmetry": "Bu (⊥ b)", "relative_intensity": 100, "raman_active": false, "kinetic_energy": "O 86%"}, {"frequency_cm-1": 384, "symmetry": "Au (∥ b)", "relative_intensity": 6, "raman_active": false, "kinetic_energy": "O 87%"}, {"frequency_cm-1": 399, "symmetry": "Bg", "relative_intensity": null, "raman_active": true, "kinetic_energy": "O 99%"}, {"frequency_cm-1": 405, "symmetry": "Ag", "relative_intensity": null, "raman_active": true, "kinetic_energy": "O 100%"}, {"frequency_cm-1": 409, "symmetry": "Ag", "relative_intensity": null, "raman_active": true, "kinetic_energy": "O 100%"}, {"frequency_cm-1": 436, "symmetry": "Bu (⊥ b)", "relative_intensity": 0, "raman_active": false, "kinetic_energy": "O 96%"}, {"frequency_cm-1": 452, "symmetry": "Bg", "relative_intensity": null, "raman_active": true, "kinetic_energy": "O 100%", "motion": "stretches Ni–O and Sn–O"}, {"frequency_cm-1": 461, "symmetry": "Ag", "relative_intensity": null, "raman_active": true, "kinetic_energy": "O 100%", "motion": "stretches Sn–O and Ni–O"}, {"frequency_cm-1": 465, "symmetry": "Ag", "relative_intensity": null, "raman_active": true, "kinetic_energy": "O 100%", "motion": "stretches Sn–O and Ni–O"}, {"frequency_cm-1": 484, "symmetry": "Au (∥ b)", "relative_intensity": 6, "raman_active": false, "kinetic_energy": "O 91%"}, {"frequency_cm-1": 492, "symmetry": "Bg", "relative_intensity": null, "raman_active": true, "kinetic_energy": "O 100%"}, {"frequency_cm-1": 543, "symmetry": "Bu (⊥ b)", "relative_intensity": 0, "raman_active": false, "kinetic_energy": "O 93%", "motion": "stretches Sn–O and Ni–O"}, {"frequency_cm-1": 544, "symmetry": "Au (∥ b)", "relative_intensity": 26, "raman_active": false, "kinetic_energy": "O 93%", "motion": "stretches Sn–O and Ni–O"}, {"frequency_cm-1": 548, "symmetry": "Au (∥ b)", "relative_intensity": 8, "raman_active": false, "kinetic_energy": "O 91%", "motion": "stretches Sn–O"}, {"frequency_cm-1": 556, "symmetry": "Bu (⊥ b)", "relative_intensity": 28, "raman_active": false, "kinetic_energy": "O 94%", "motion": "stretches Sn–O and Ni–O"}, {"frequency_cm-1": 562, "symmetry": "Au (∥ b)", "relative_intensity": 0, "raman_active": false, "kinetic_energy": "O 93%", "motion": "stretches Sn–O"}, {"frequency_cm-1": 570, "symmetry": "Bu (⊥ b)", "relative_intensity": 20, "raman_active": false, "kinetic_energy": "O 95%", "motion": "stretches Sn–O and Ni–O"}, {"frequency_cm-1": 599, "symmetry": "Bg", "relative_intensity": null, "raman_active": true, "kinetic_energy": "O 98%", "motion": "stretches Sn–O and Ni–O"}, {"frequency_cm-1": 636, "symmetry": "Bg", "relative_intensity": null, "raman_active": true, "kinetic_energy": "O 100%", "motion": "stretches Sn–O and Ni–O"}, {"frequency_cm-1": 649, "symmetry": "Ag", "relative_intensity": null, "raman_active": true, "kinetic_energy": "O 100%", "motion": "stretches Sn–O and Ni–O"}]}, "structure": {"cell": {"a": 5.632, "b": 5.738, "c": 9.773, "beta": 124.9}, "sites": [["La", "4e", 0.238, 0.0449, 0.7493], ["Ni", "2a", 0, 0, 0], ["Sn", "2d", 0.5, 0, 0.5], ["O", "4e", 0.1593, 0.2043, 0.4516], ["O", "4e", 0.2471, 0.7087, 0.4502], ["O", "4e", 0.3439, 0.0269, 0.2516]], "relaxed_in": "r²SCAN+U (U = 2.4 eV on Ni)", "starting_structure": "a calculated one from the Alexandria database"}, "ground_state": {"method": "r²SCAN+U", "program": "dft", "energy_above_hull_meV_per_atom": 4, "magnetic_order": "antiferromagnetic"}, "notes_on_the_results": {"notes": ["The second strongest line, at 293 cm⁻¹, is 88% as strong as the strongest, so a small error could make them change places.", "The Born charges, as means over directions and each element's atoms, are 4.23 for La, 2.13 for Ni, 4.03 for Sn and −2.44 for O."]}, "run_times": {"this_property": ["r²SCAN+U finite-difference Γ-point phonons with their ground state (40 atoms, 16 k-points, spin-polarised): 45 min on 16 vCPUs (AMD EPYC).", "r²SCAN+U single point with Berry-phase polarisation, 61 runs (40 atoms, 3×3×3 k-mesh, spin-polarised): 28 to 57 s each on 16 vCPUs (AMD EPYC), summing to 45 min.", "HSE06 single point (40 atoms, 8 k-points, spin-polarised): 88 s on 16 vCPUs (AMD EPYC).", "HSE06 DFPT permittivity and Born charges with their ground state (40 atoms, 8 k-points, further k-points of its own for the field's response, spin-polarised): 19 min on 32 vCPUs (AMD EPYC).", "Together these used 34 vCPU-hours."]}}